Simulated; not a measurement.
{"formula": "RhSnIrO6", "space_group": "P4_2nm", "property": "Bader charges", "method": {"name": "r²SCAN, with Bader's analysis of the density", "program": "our DFT code", "known_error": "In our tests on over 100 crystals, our DFT code's and VASP's mean charges of an element differed by 0.01 e in the median, and by about 0.3 e at most, in perchlorates, where our DFT code's match a calculation with all the electrons."}, "notes": ["A Bader charge is not an oxidation state: in a salt it's usually smaller, and in an alloy it also counts how the atoms share the space.", "Our own script averages the atoms' charges, and gives any maximum of the density on a bond between two like atoms of a non-metal or metalloid to those atoms.", "Electrons between the atoms, as in an electride, count as an atom's unless the density has a maximum there.", "The values leave out spin–orbit coupling.", "The remaining notes are on the crystal's structure and ground state.", "Without a U, r²SCAN can turn an insulating oxide or halide with moments into a metal.", "The magnetic orders were compared without spin–orbit coupling, which is strong on Ir, and can change which is lowest.", "r²SCAN can give a metal moments that are too large, or that the real one lacks, and can choose the wrong order."], "values": {"mean_charges_e": {"Rh": 1.59, "Sn": 2.6, "Ir": 1.99, "O": -1.03}, "mean_basin_volumes_Å3": {"Rh": 11.4, "Sn": 9.9, "Ir": 11.8, "O": 11.1}}, "structure": {"cell": {"a": 4.586, "c": 9.5}, "sites": [["Rh", "2a", 0, 0, 0], ["Sn", "2a", 0, 0, 0.3313], ["Ir", "2a", 0, 0, 0.6636], ["O", "4c", 0.1852, 0.1852, 0.8302], ["O", "4c", 0.1932, 0.1932, 0.502], ["O", "4c", 0.199, 0.199, 0.163]], "relaxed_in": "r²SCAN", "starting_structure": "a calculated one from the Alexandria database"}, "ground_state": {"method": "r²SCAN", "program": "our DFT code", "energy_above_hull_meV_per_atom": 69, "magnetic_order": "antiferromagnetic"}, "run_times": {"this_property": ["Our DFT code, r²SCAN single point with Bader charges (36 atoms, 243 k-points, spin-polarised): 57 s on 16 vCPUs (AMD EPYC)."]}}